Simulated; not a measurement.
{"film": "amorphous Ga₂O₃", "defect": "an oxygen vacancy", "method": "Plane-wave PAW DFT in VASP 6.6.1, with the potentials In_d, Ga_d_GW, Zn, O and H, at 450 eV, in a periodic amorphous cell of about 72 metal atoms, made self-consistent at the one k-point (¼, ¼, ¼). Each run begins with a rough one in PBEsol, which in a charged cell gives a BRMIX warning, as it starts from neutral atoms. Every run is a single point at a structure that r²SCAN relaxed in our DFT code, in a cell that a learned potential had quenched. A defect's structure is a minimum from a search about one site. It needn't be the lowest there, nor its charge the stable one. The cell has one defect for about 100 O, and a uniform background cancels any charge. Its O are matched to the perfect film's by the least movement, which also names any vacant site, and a distance from the defect is from the nearest of that site and its H. r²SCAN and LAK are meta-GGAs, and HSE06 is a screened hybrid. A shift is a core electron's binding energy, as XPS sees it, less its element's mean in the perfect cell. An initial-state shift has no hole, and is that of the depth of r²SCAN's 1s level, for the metals too. A shift with the hole comes from the cost in total energy of taking an electron from one atom's O 1s, In 3d, Ga 2p or Zn 2p shell and out of the cell, while the valence electrons relax, without spin, and the atoms and the other core electrons are held. That cost less the 1s level's depth is set against its mean over eight O, or two atoms of that metal, drawn at random from the perfect cell, and the difference is added to the initial-state shift. A defect's cell is aligned with the perfect one on the levels of the half of the atoms that lie furthest from the defect. The atoms described are any hydroxyl's O, the nearest metal to any H on metal and, where electrons are trapped, the nearby metal or pair of metals whose spheres gain most s electrons in r²SCAN. Beside an H, those must also match the metals that hold the electrons in our DFT code. If that leaves no O or no metal, the most changed one is added, which is that within 4 Å whose 1s level the defect moves most, up or down. In, Ga and Zn count as bonded to O within 2.65, 2.35 and 2.5 Å, and to H within 2.45, 2.2 and 2.25, and H to O within 1.3.", "film's_making": "The film is modelled by 8 cubic, periodic and stoichiometric cells of 180 atoms, with no surface and no hydrogen of their own. A learned potential cooled each from a melt, at 10 K/ps from 1,900 to 700 K, at no pressure. r²SCAN relaxed the cells to zero pressure, though a cube keeps a shear stress of about 1 GPa, and aged them: it put a vacancy (neutral, and +2) or a proton at each O, or a hydride beside each metal atom, relaxed, undid that and relaxed again, and kept any form that was over 0.04 eV lower with no O–O or metal–metal bond. A wider search can still find lower ones. A sputtered or ALD film isn't made so, and its structure may differ.", "known_errors": "An initial-state shift can have the wrong sign beside a defect: in our first 450 or so defects, r²SCAN's hole added 0.4 to 1.0 eV at a hydroxyl, and took 0.3 to 1.0 eV from a metal with trapped electrons, 0.2 ± 0.1 from a hydride's metal and 0.1 ± 0.2 from an O beside a vacancy. Beside a charged defect that was alone, with no free carriers, the shifts would be roughly 0.2 eV higher for each positive charge and lower for each negative one, which can be 100% of them, and that isn't added. The few drawn atoms leave the zero of the shifts with a hole unsure by about 0.04 eV, or 8% of a shift of 0.5 eV. In five defects' cells, a cutoff of 600 eV or four k-points moved r²SCAN's shifts by at most 0.01 eV, or 2% of their mean size. Between gases, such shifts were within about 5% of those of PySCF with all electrons, though each metal had only two or three gases. No larger cell was tried, and no second code has repeated a film.", "lab_check": "Against hydroxyls' measured O 1s shifts in eight crystalline hydroxides and oxyhydroxides, r²SCAN's were 14% (0.16 eV) off on average, mostly too small, which passes our bar of 25%. LAK's and HSE06's were 12% off. In amorphous InGaZnO₄, ZnGa₂O₄ and ZnAl₂O₄, seven separations of O 1s from a metal's line, less the same in that metal's own oxide, were 92% (0.23 eV) off in r²SCAN, which misses that bar, though the sources themselves scatter by 0.1 to 0.3 eV. The shifts of metal–metal bonds in GaSe and InSe had the right sign and were 33% too small, but are too few for a test. No shift at a vacancy or a hydride was checked.", "series": "XPS shifts: oxygen vacancies in amorphous Ga₂O₃", "cell": {"name": "cell 6, site 102", "atoms_with_no_defect": "Ga72 O108", "side_Å": 12.91, "film's_density_g/cm³": 5.26}, "charge": "0", "metals_about_the_vacant_site_in_the_perfect_film": "Ga3", "atoms_within_4_Å_of_the_defect_or_described_below,_by_their_numbers_in_this_cell,_xyz_in_Å": "the vacant site: 0.00 0.00 0.00; Ga 19: 1.06 -1.13 -0.16; Ga 62: 0.74 1.49 -0.46; Ga 18: -0.61 -0.20 1.63; O 92: -0.53 1.19 -1.96; O 154: -2.08 0.92 0.98; O 173: 2.36 1.18 0.55; O 116: 0.68 -1.57 2.12; O 169: 1.72 -0.75 -1.98; O 74: -1.91 -1.78 1.17; O 88: 0.41 -2.88 -0.20; O 146: 0.27 1.20 2.67; O 152: -0.09 2.96 0.48; O 165: -0.88 -1.61 -2.52; Ga 13: -2.35 1.29 -1.69; O 109: 2.85 -1.55 0.54; Ga 58: -3.31 -0.71 0.50; O 113: -3.17 -0.31 -1.31; Ga 55: 0.48 -0.65 -3.38; Ga 5: 2.04 1.58 2.34; O 174: 1.62 2.56 -1.84; Ga 15: -1.95 2.90 0.85; Ga 70: -0.15 -3.30 1.73; O 114: -1.69 -0.14 3.34; Ga 35: -0.25 -3.32 -1.85; Ga 56: 3.88 0.00 0.38", "atoms": [{"line": "O 1s of atom 165", "is": "the most changed O within 4 Å", "neighbours_(and_how_many_O_each_metal_has)": "Ga at 1.85 Å (4 O), Ga at 1.87 Å (4 O), Ga at 1.95 Å (5 O)", "from_the_defect_Å": 3.12, "in_the_perfect_film": "Ga at 1.85 Å (4 O), Ga at 1.89 Å (5 O), Ga at 1.92 Å (5 O)", "moved_from_there_Å": 0.04, "initial-state_shift_in_r²SCAN_eV": 0.04, "of_which_the_change_from_the_perfect_film_eV": 0.25, "shift_with_the_hole_eV": {"r²SCAN": 0.0, "LAK": 0.01, "HSE06": 0.0}}, {"line": "Ga 2p of atom 19", "is": "a metal with a share of the trapped electrons", "neighbours": "O at 1.86, 1.97 and 1.97 Å; nearest metal Ga at 2.62 Å", "from_the_defect_Å": 1.56, "in_the_perfect_film": "O at 1.82, 1.84, 1.90, 1.94 and 2.28 Å; nearest metal Ga at 2.90 Å", "moved_from_there_Å": 0.31, "s_electrons_gained_in_r²SCAN": 0.1, "initial-state_shift_in_r²SCAN_eV": -0.01, "of_which_the_change_from_the_perfect_film_eV": 0.15, "shift_with_the_hole_eV": {"r²SCAN": -0.55, "LAK": -0.54, "HSE06": -0.59}}], "other_atoms_within_4_Å": {"columns": "the atom (and its neighbours), its distance from the defect in Å, its initial-state shift in r²SCAN, and the change in that from the perfect film, in eV", "rows": ["Ga 62 (4 O, was 5 O) 1.73 0.32 0.16", "Ga 18 (5 O, was 6 O) 1.75 -0.02 0.39", "O 92 (Ga3, was Ga4) 2.36 0.20 0.01", "O 154 (Ga4) 2.48 -0.11 0.09", "O 173 (Ga3) 2.70 -0.14 -0.02", "O 116 (Ga3, was Ga4) 2.73 -0.35 -0.07", "O 169 (Ga3) 2.73 0.33 -0.07", "O 74 (Ga3) 2.86 -0.49 0.05", "O 88 (Ga3) 2.91 -0.40 0.01", "O 146 (Ga3) 2.94 -0.29 0.04", "O 152 (Ga3) 3.00 0.18 -0.02", "Ga 13 (4 O) 3.17 -0.10 0.00", "O 109 (Ga3) 3.29 0.11 -0.23", "Ga 58 (5 O) 3.42 -0.41 -0.02", "O 113 (Ga3) 3.44 0.48 0.03", "Ga 55 (4 O, was 5 O) 3.47 0.37 0.13", "Ga 5 (4 O) 3.48 -0.18 -0.03", "O 174 (Ga3) 3.54 0.20 -0.21", "Ga 15 (5 O) 3.60 -0.22 -0.02", "Ga 70 (5 O) 3.73 -0.06 -0.04", "O 114 (Ga4) 3.75 0.51 0.03", "Ga 35 (5 O) 3.81 0.00 0.13", "Ga 56 (4 O) 3.90 -0.03 -0.06"]}, "initial-state_shifts_in_r²SCAN_of_the_cell's_107_O": {"mean_change_from_the_perfect_film_of_the_14_within_4_Å_eV": -0.01, "greatest_eV": {"here": 1.15, "at_the_same_sites_in_the_perfect_film": 1.18}, "number_over_+0.8_eV": {"here": 2, "at_the_same_sites_in_the_perfect_film": 2}}, "mean_seconds_for_one_hole_on_16_vCPUs,_with_the_last_two_starting_from_r²SCAN's_orbitals": {"the start in PBEsol": 310, "r²SCAN": 422, "LAK": 413, "HSE06": 2793}, "run_times": ["r²SCAN ground state, with core levels and field gradients, in VASP, 2 runs (179 to 180 atoms): 477 to 647 s each on 16 vCPUs (AMD EPYC, Intel Xeon).", "single points with a core hole in r²SCAN, then LAK, then HSE06, in VASP, 2 runs (179 atoms): 3,816 to 4,062 s each on 16 vCPUs (AMD EPYC, Intel Xeon).", "LAK ground state, with core levels and field gradients, in VASP (179 atoms): 924 s on 16 vCPUs (AMD EPYC).", "HSE06 ground state, with core levels and field gradients, in VASP (179 atoms): 2,867 s on 16 vCPUs (AMD EPYC)."]}